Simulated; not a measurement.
{"material": "amorphous Si₅₈P₂₄Al₁₈ oxide", "family": "silicate glasses and oxynitrides", "design": {"base": "Si", "second": "Al", "second_percent": 18, "third": "P", "third_percent": 24, "fourth": null, "fourth_percent": 0, "nitrogen": 0}, "nominal_atomic_percent": {"Al": 5.94, "O": 67.0, "P": 7.92, "Si": 19.14}, "method": "One cell of this glass, which learned potentials quenched from the melt and DFT then relaxed. One cell's values scatter about the glass's. Springs kept the hot anions from pairing. So fast a quench leaves more disorder than a real glass has, and the composition may really crystallise or unmix. VASP then calculated the cells in r²SCAN+rVV10 at one k-point, without spin. A cell counts as relaxed if no force is over 0.15 eV/Å. A learned potential proposes how the ions follow a strain or a field, and directions in which it slides are pinned. That can leave one cell's modulus a fifth too high. The moduli are Voigt's averages, an upper bound. Neighbours are counted within 1.32 times the cation's usual distance to its three nearest anions, and their means are over the cations. The mean bond length averages each kind of bond's median. The formation energy is from the elements' crystals and molecules, whose runs had their own cutoff and k-meshes, with no correction. The electrons' responses are plain r²SCAN's. The spectrum is of independent electrons on a finer mesh, with the empty bands raised by HSE06's shift. Tauc's line is fitted where α is 30,000 to 200,000 per cm, and no gap is given where it ends well below the cells' lowest transitions. The index is at 633 nm, from ε∞ in a finite field, with that spectrum's dispersion.", "check_against_measurements": {"summary": "Against measurements on dense films and bulk glasses of oxides and oxynitrides, this method's mean error, and its root-mean-square error in a change, were: density 1% low and 5% (45 cases); Young's modulus 18% low and 21% (29 cases); index 1% high and 3% (34 cases); dielectric constant κ 3% low and 37% (76 cases); Tauc gap 13% low and 23% (31 cases, and 1 with no value). Over amorphous materials of all sorts, they were 1% high and 2% for 50 bond lengths, and 1% high and 13% for 53 coordination numbers. No formation energy or thermal conductivity was compared.", "properties": {"density": {"bar": "met", "least_change_taken_as_resolved": "12%"}, "Young's modulus": {"bar": "missed, with an error in a change of 21% (23% among films), against a bar of 11% and 64% for predicting no change", "least_change_taken_as_resolved": "26%"}, "refractive index": {"bar": "missed, with an error in a change of 4.1% among films, against a bar of 3.5% and 19% for predicting no change", "least_change_taken_as_resolved": "7%"}, "dielectric constant κ": {"bar": "missed, with an error in a change of 37% (45% among films), against a bar of 15% and 90% for predicting no change", "least_change_taken_as_resolved": "45%"}, "Tauc gap": {"bar": "missed, with an error in a change of 23%, against a bar of 9% and 39% for predicting no change", "least_change_taken_as_resolved": "26%"}, "mean bond length": {"bar": "missed, with an error in a change of 2.7% among films, against a bar of 2% and 22% for predicting no change", "least_change_taken_as_resolved": "4%"}, "mean coordination number": {"bar": "missed, with an error in a change of 13% (15% among films), against a bar of 10% and 69% for predicting no change", "least_change_taken_as_resolved": "17%"}}}, "atoms_in_the_cell": {"Al": 6, "O": 67, "P": 8, "Si": 19}, "density_g_per_cm3": 2.297, "youngs_modulus_gpa": 60.678, "mean_coordination": 4.03, "mean_bond_length_angstrom": 1.624, "formation_energy_ev_per_atom": -2.82, "bulk_modulus_gpa": 38.321, "shear_modulus_gpa": 24.544, "failures": [], "structure_from_the_learned_potential": {"cubic_cell_side_angstrom": 11.328, "positions_angstrom": {"Al": [[0.181, 7.177, 6.882], [3.636, 3.656, 2.152], [4.96, 9.001, 5.242], [0.409, 9.841, 2.687], [4.241, 1.235, 10.352], [6.616, 4.061, 8.744]], "O": [[1.03, 0.833, 9.157], [8.896, 3.103, 0.168], [4.984, 11.253, 1.657], [3.641, 3.174, 5.629], [2.871, 0.702, 0.025], [9.965, 10.294, 2.359], [10.735, 8.289, 3.315], [2.611, 6.881, 0.874], [3.028, 5.672, 5.859], [6.865, 2.621, 4.737], [3.809, 8.92, 1.819], [4.451, 4.656, 0.92], [2.931, 10.62, 7.919], [7.406, 10.482, 8.6], [10.127, 2.242, 9.41], [0.384, 1.659, 0.162], [8.746, 8.139, 1.757], [11.141, 0.286, 4.476], [7.34, 7.301, 11.073], [6.227, 8.186, 8.868], [5.494, 1.801, 0.066], [4.35, 0.731, 6.277], [1.366, 9.03, 1.472], [5.329, 4.063, 9.96], [3.004, 4.866, 10.267], [0.536, 10.599, 7.181], [8.38, 0.852, 10.436], [2.411, 1.247, 4.39], [8.075, 4.529, 6.034], [3.345, 4.705, 3.482], [7.807, 2.884, 9.166], [9.078, 2.789, 3.283], [6.055, 3.477, 7.219], [1.649, 6.665, 7.733], [5.388, 9.837, 6.974], [9.918, 10.444, 9.085], [4.969, 0.368, 8.992], [9.982, 2.244, 5.561], [1.553, 9.75, 4.085], [8.424, 0.548, 4.383], [7.12, 5.714, 8.932], [5.165, 9.965, 3.856], [3.293, 8.55, 5.437], [8.693, 6.788, 5.011], [10.5, 8.471, 7.425], [2.233, 2.756, 1.631], [1.944, 1.529, 6.874], [8.396, 9.094, 4.048], [4.188, 6.375, 7.99], [0.974, 7.66, 5.383], [7.803, 8.738, 6.686], [6.181, 7.8, 5.029], [4.782, 2.44, 2.579], [1.07, 3.452, 9.611], [0.25, 2.698, 3.678], [7.086, 1.385, 2.275], [6.363, 9.051, 1.565], [5.526, 4.853, 5.061], [2.581, 4.37, 7.875], [9.508, 10.95, 6.531], [1.128, 0.44, 2.278], [2.356, 7.543, 3.304], [8.192, 9.735, 11.035], [10.228, 4.592, 4.559], [5.026, 6.445, 10.559], [10.418, 5.827, 6.775], [3.359, 2.498, 9.355]], "P": [[9.443, 8.937, 2.887], [2.519, 8.043, 1.739], [2.54, 3.746, 9.282], [8.752, 2.378, 10.24], [2.022, 8.389, 4.591], [4.525, 5.017, 10.804], [2.933, 5.921, 7.395], [10.208, 3.108, 4.269]], "Si": [[9.749, 0.575, 5.286], [6.762, 9.249, 7.811], [3.922, 4.616, 4.94], [0.292, 2.013, 9.941], [5.571, 1.439, 1.625], [7.738, 8.063, 5.194], [7.734, 1.827, 3.647], [7.597, 8.584, 0.66], [6.457, 6.866, 9.785], [1.78, 1.383, 0.965], [6.599, 3.859, 5.779], [5.103, 9.799, 2.272], [8.481, 10.71, 9.796], [9.321, 5.476, 5.702], [1.625, 0.237, 7.802], [10.409, 10.04, 7.585], [3.136, 1.691, 5.777], [4.438, 11.129, 7.615], [0.965, 1.184, 3.739]]}}, "structure_relaxed_by_dft": {"cubic_cell_side_angstrom": 11.337, "positions_angstrom": {"Al": [[0.19, 7.179, 6.873], [3.63, 3.662, 2.154], [4.969, 9.018, 5.249], [0.421, 9.852, 2.684], [4.241, 1.237, 10.353], [6.622, 4.061, 8.754]], "O": [[1.022, 0.846, 9.163], [8.862, 3.09, 0.18], [4.97, 11.267, 1.652], [3.652, 3.177, 5.635], [2.868, 0.707, 0.015], [9.984, 10.304, 2.373], [10.754, 8.29, 3.305], [2.612, 6.87, 0.901], [3.041, 5.672, 5.873], [6.868, 2.627, 4.741], [3.84, 8.903, 1.79], [4.445, 4.65, 0.917], [2.928, 10.634, 7.921], [7.4, 10.484, 8.615], [10.13, 2.264, 9.446], [0.377, 1.647, 0.174], [8.762, 8.16, 1.759], [11.144, 0.286, 4.479], [7.332, 7.319, 11.087], [6.216, 8.185, 8.868], [5.488, 1.809, 0.064], [4.349, 0.721, 6.269], [1.398, 9.04, 1.485], [5.343, 4.065, 9.976], [3.022, 4.863, 10.266], [0.531, 10.624, 7.179], [8.384, 0.854, 10.426], [2.407, 1.253, 4.392], [8.082, 4.532, 6.042], [3.351, 4.71, 3.486], [7.817, 2.893, 9.175], [9.079, 2.785, 3.285], [6.06, 3.475, 7.23], [1.661, 6.675, 7.722], [5.388, 9.843, 6.979], [9.923, 10.446, 9.079], [4.966, 0.369, 8.996], [9.984, 2.243, 5.558], [1.547, 9.763, 4.095], [8.42, 0.547, 4.382], [7.118, 5.716, 8.945], [5.156, 9.975, 3.854], [3.297, 8.585, 5.449], [8.71, 6.795, 5.019], [10.515, 8.478, 7.398], [2.234, 2.753, 1.632], [1.954, 1.539, 6.883], [8.424, 9.097, 4.054], [4.188, 6.347, 8.016], [0.993, 7.661, 5.378], [7.804, 8.746, 6.693], [6.187, 7.814, 5.024], [4.771, 2.442, 2.581], [1.083, 3.453, 9.651], [0.238, 2.694, 3.676], [7.076, 1.384, 2.276], [6.387, 9.087, 1.57], [5.534, 4.864, 5.07], [2.557, 4.373, 7.886], [9.507, 10.954, 6.531], [1.132, 0.428, 2.282], [2.399, 7.576, 3.317], [8.219, 9.743, 11.044], [10.224, 4.584, 4.563], [5.027, 6.44, 10.571], [10.439, 5.824, 6.775], [3.368, 2.505, 9.357]], "P": [[9.464, 8.945, 2.891], [2.542, 8.045, 1.747], [2.541, 3.743, 9.287], [8.746, 2.378, 10.253], [2.033, 8.41, 4.603], [4.533, 5.011, 10.815], [2.937, 5.917, 7.405], [10.207, 3.104, 4.267]], "Si": [[9.746, 0.571, 5.286], [6.76, 9.254, 7.817], [3.93, 4.619, 4.945], [0.286, 2.017, 9.963], [5.564, 1.443, 1.624], [7.749, 8.069, 5.197], [7.728, 1.827, 3.647], [7.612, 8.603, 0.663], [6.456, 6.874, 9.793], [1.78, 1.377, 0.969], [6.605, 3.861, 5.788], [5.107, 9.811, 2.267], [8.491, 10.716, 9.798], [9.33, 5.477, 5.709], [1.621, 0.245, 7.81], [10.418, 10.046, 7.578], [3.14, 1.696, 5.777], [4.439, 11.137, 7.616], [0.96, 1.182, 3.74]]}}, "run_times": ["melt and quench on the learned potential PET-MAD-S 1.6 (with VASP's single points, to correct its pressure), 5 runs (100 atoms): 3,708 to 9,952 s each on 4 vCPUs (AMD EPYC, Intel Xeon).", "r²SCAN+rVV10 relaxation in VASP, 6 runs (100 to 103 atoms): 297 to 708 s each on 16 vCPUs (AMD EPYC, Intel Xeon).", "r²SCAN response to a field in VASP, 3 runs (100 to 103 atoms): 1,245 to 1,354 s each on 16 vCPUs (AMD EPYC).", "r²SCAN response to a field in VASP (again, by damped steps, as the Born charges had missed their sum rule) (100 atoms): 2,671 s on 16 vCPUs (AMD EPYC).", "r²SCAN+rVV10 force constants in VASP, 3 runs (100 to 103 atoms): 683 to 1,455 s each on 16 vCPUs (AMD EPYC).", "r²SCAN+rVV10 elastic constants in VASP, 5 runs (100 to 103 atoms): 443 to 1,211 s each on 16 vCPUs (AMD EPYC, Intel Xeon).", "HSE06 levels in VASP, 3 runs (100 to 103 atoms): 135 to 174 s each on 16 vCPUs (AMD EPYC, Intel Xeon).", "r²SCAN optical spectrum in VASP, 3 runs (100 to 103 atoms): 689 to 853 s each on 16 vCPUs (AMD EPYC).", "melt and quench on the learned potential PET-MAD-S 1.6 (103 atoms): 7,393 s on 4 vCPUs (AMD EPYC)."]}